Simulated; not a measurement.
{"formula": "CaZn2", "space_group": "Imma", "property": "the elastic constants, and the bulk, shear and Young's moduli", "method": {"name": "small strains, starting from the crystal as relaxed in r²SCAN", "program": "our DFT code", "run_in": "r²SCAN", "as_run": ["Our DFT code strained the relaxed crystal, in r²SCAN."], "in_general": "The cell is strained slightly along each independent direction, its atoms are relaxed, and the elastic constants are read from the stresses, in the ground state's own method and magnetic order. The moduli are Hill's means for a dense polycrystal at 0 K. They say how a perfect crystal gives at first, and nothing of when it yields or breaks. Our DFT code, VASP or ABINIT gives the forces and stresses, and our own scripts fit the constants to them. Outside our DFT code they also relax the atoms, and they correct VASP's stress for its cutoff."}, "notes": ["Our DFT code strained the relaxed crystal, in r²SCAN."], "values": {"bulk_modulus_in_GPa": 50, "shear_modulus_in_GPa": 27, "Young's_modulus_in_GPa": 69}, "structure": {"cell": {"a": 4.536, "b": 7.329, "c": 7.44}, "sites": [["Ca", "4e", 0, 0.25, 0.0516], ["Zn", "8h", 0, 0.0636, 0.6636]], "relaxed_in": "r²SCAN", "starting_structure": "a calculated one from the Materials Project"}, "notes_on_the_results": {"notes": ["Elastic constants in GPa (atoms relaxed under strains of about 2%, x along a and y in the plane of a and b): C₁₁ = 117, C₁₂ = 14.5, C₁₃ = 37.1, C₂₂ = 94.3, C₂₃ = 33.5, C₃₃ = 73.6, C₄₄ = 24.2, C₅₅ = 33.7, C₆₆ = 18.0.", "A polycrystal, by Hill's mean: bulk modulus 50.3 GPa, shear modulus 27.0 GPa, Young's modulus 68.6 GPa, Poisson's ratio 0.27."]}, "run_times": {"this_calculation": ["Our DFT code, r²SCAN relaxation in a fixed cell for the elastic constants, 5 runs (6 atoms, 15×15×15 k-mesh): from 57 s (3 steps) to 4.0 min (5 steps) on 16 vCPUs, summing to 10 min.", "Our DFT code, r²SCAN relaxation in a fixed cell for the elastic constants (6 atoms, 15×15×15 k-mesh, 4 steps): 49 s on one H100 GPU.", "Together these used 2.7 vCPU-hours and 49 s of an H100."]}}